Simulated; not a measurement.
{"film": "amorphous In–Ga–Zn oxide (In:Ga:Zn = 2:3:1)", "defect": "one H in an oxygen vacancy", "series": "Single H atoms in oxygen vacancies in amorphous In–Ga–Zn oxide (In:Ga:Zn = 2:3:1), from site to site", "method": "Plane-wave PAW DFT in our DFT code, at the one k-point (¼, ¼, ¼) and at the film's own fixed lattice. r²SCAN found the structures, with the middle of a smooth cutoff at 330 eV in the searches and then at 540 eV. HSE06, DD-PBE0 and HISS are single points at those structures, at 510 eV. DD-PBE0 has 1/ε∞ = 0.282 of exact exchange, by the film's calculated ε∞, and HISS is a double range-separated hybrid. An even number of electrons was relaxed without spin, and then tested for a lower magnetic state in r²SCAN, but in the hybrids only at saddles with a narrow gap. \"HSE06, relaxed\" is no single point, but has each structure converged again in HSE06. At each charge DFT relaxed starting structures about the site, and for a full shell that stayed there a learned potential proposed more. The lowest form at the site was taken, which needn't be the lowest in the cell. Where hops were searched, it then settled, step by step, into any lower minimum that it reaches with its electrons kept, either over less than 0.2 eV or, if that minimum is no hop away, by a way no higher than its lowest hop. Values are for the settled form unless they say otherwise. Only forms with the H on metal were searched, and a hydroxyl beside trapped electrons may lie lower. Further electrons count as the defect's if a metal within 4.2 Å of the H has a good share of them, so their trap may be a new bond beside it. Some starts at −1 moved metals or an O by 1 to 3 Å to make room for one, and how fast such a form arises is unknown. The learned potential followed up only the first round of those starts, and only where that gave a new or lower form. A formation energy has the Fermi level at the conduction edge, counts O from ½O₂ and H from ½H₂ at rest, and has Kumagai and Oba's correction for a charge's images. A level (q/q′) is the Fermi level at which those charges tie. Levels are counted from the same method's conduction edge in the perfect cell, with its atoms at rest, so a negative one is in the gap and a positive one in the band. That edge is at Γ, from a 2×2×2 mesh. Electrons that spread over more than a quarter of the atoms are the band's, and give no value. Atoms' shares and charges, lengths and harmonic wavenumbers are r²SCAN's. A free energy adds the ideal gas and three modes for each atom that comes or goes, and no other change in the film's vibrations or edges. To see whether the glass itself had relaxed, each full shell's form was undone, with any missing O put back in the best of up to 25 holes. A form one hop away wasn't, and may include such a gain. It's the end of one of the lowest few hops, and others may end lower. In, Ga and Zn count as bonded to O within 2.65, 2.35 and 2.5 Å, and to H within 2.45, 2.2 and 2.25. A bond to O is broken or made if it passes that by 0.15 Å on both sides. Coordinates are in Å from the O, the vacant site, the H or the middle of two H.", "film's_making": "The film is modelled by 8 cubic, periodic and stoichiometric cells of 174 atoms, with no surface and no hydrogen of their own. A learned potential cooled each from a melt, at 10 K/ps from 1,900 to 700 K, at no pressure. r²SCAN relaxed the cells to zero pressure, though a cube keeps a shear stress of about 1 GPa, and aged them: it put a vacancy (neutral, and +2) or a proton at each O, or a hydride beside each metal atom, relaxed, undid that and relaxed again, and kept any form that was over 0.04 eV lower with no O–O or metal–metal bond. A wider search can still find lower ones. A sputtered or ALD film isn't made so, and its structure may differ.", "known_errors": "At 34 sites r²SCAN's search was repeated with twice the effort and another seed. Of their 60 forms, 49 kept their energy within 0.05 eV. Seven came out lower, by up to 0.4 eV (about 30% of r²SCAN's gap), and four higher, by up to 0.75. Forms in five compositions were relaxed again in cells eight times as large, in r²SCAN at the lower cutoff and with no new search. Some bare vacancies then gave their electrons to the band, and fell by 0.4 to 1.5 eV (30% of r²SCAN's gap or more), so the small cell can hold forms that a film wouldn't. They were all three neutral ones whose filled level lay within 0.3 eV of the conduction edge, three of 13 from there to 0.7, and seven of nine at +1 within 0.6, but none of 13 deeper forms. With electrons kept at the defect, 39 levels moved by 0.05 eV (root mean square; 4% of that gap), and 81 formation energies by 0.06, but 20 others, in which more than five atoms move over 0.5 Å, by 0.18 (15%). At the same structures, 16 r²SCAN levels differed in VASP by 0.04 eV, and 40 formation energies by 0.07 (root mean squares; 3 and 5% of the gap). From each method's conduction edge, 29 levels lay on average 0.57 eV higher in r²SCAN than in the RPA with G₀W₀'s edge, and 0.40 higher in HSE06 (19 and 14% of G₀W₀'s gap). DD-PBE0's and HISS's differed from the RPA's by 2 and 5% of it (root mean squares), though their gaps are 17% wider. Those tests were made before starts that rearrange the film were added at −1. With about twice the starts, that form's energy then stayed within 0.05 eV at 11 of 16 sites, fell at two, by up to 0.7 eV (about half of r²SCAN's gap), and rose at three, by up to 0.5. In cells eight times as large, 20 forms with two electrons trapped beside one H were relaxed again too. Five of the nine whose filled level lay over r²SCAN's conduction edge or within 0.3 eV of it gave them to the band, but none of 11 deeper ones. With their electrons kept, their levels moved by 0.05 eV (root mean square; 3% of r²SCAN's gap). ", "lab_check": "We found no measured thermodynamic level or formation energy of this defect in an amorphous film, so those and their trends with composition are unchecked. In crystalline ZnO, r²SCAN makes H on an O site a shallow donor, as is observed. Five of hydrogen's harmonic wavenumbers in crystalline ZnO and In₂O₃ were 5.3% from measured ones in r²SCAN (root mean square, with the stretches' anharmonicity taken out), which just misses our bar of 5%. This defect's two were 8% low and 5% high. HSE06's gap of amorphous InGaZnO₄ is 21% under measured ones, and DD-PBE0's and HISS's are 8 to 9% over.", "cell": {"atoms": "In24 Ga36 Zn12 O102", "side_Å": 13.13, "film's_density_g/cm³": 5.81}, "site": "cell 6, site 103 (InGa2), an O that was chosen at random, apart from its cell's others", "that_O_in_the_perfect_film": {"its_metals_(and_how_many_O_each_has)": "Ga at 1.86 Å (4 O), In at 2.05 Å (5 O), Ga at 2.23 Å (5 O)", "Bader_charge_e": -1.3, "electron's_potential_energy_over_the_mean_at_O_eV": -0.2, "atoms_within_3.5_Å_xyz": "O 0.00 0.00 0.00; Ga 0.19 -1.83 0.28; In -0.84 0.48 -1.81; Ga 0.28 1.97 1.01; O -0.93 1.06 2.33; Zn -2.03 -0.52 1.84; O 2.05 -1.91 0.25; O 0.33 2.79 -0.65; O -1.11 -2.20 1.65; In 2.78 -0.18 1.21; O 1.81 1.54 2.01; O -0.43 -1.52 -2.79; O -2.18 2.07 -1.31; O -3.24 0.19 0.52; O 1.42 -1.01 2.81; O -0.57 -3.26 -0.59"}, "cell's_gap_eV": {"r²SCAN": 1.62, "HSE06": 2.73, "DD-PBE0": 3.75, "HISS": 3.71, "HSE06, relaxed": 2.79}, "calculated_static_permittivity_in_the_correction": 12.9, "charges": [{"charge": "+1", "starting_structures": "28, of which 3 went to another place or bonding", "hydrogen_is": "H on metal", "hydrogen": [{"nearest_O_Å": 2.421, "its_metals": "Ga at 1.68 Å (4 O), In at 2.00 Å (5 O)", "Bader_charge_e": -0.48}], "has_settled_at_another_O_site": {"its_metals_(and_how_many_O_each_has)": "Ga at 1.82 Å (4 O), Ga at 1.91 Å (5 O), In at 2.17 Å (6 O)", "Bader_charge_e": -1.33, "electron's_potential_energy_over_the_mean_at_O_eV": 0.46}, "from_the_chosen_site_Å": 1.79, "film's_change": {"furthest_move": "O by 2.53 Å", "move_over_0.5_Å": "3 O", "bonds_broken": "2 In–O and 1 Ga–O", "bonds_made": "3 In–O and 1 Ga–O"}, "atoms_within_3.5_Å_xyz": "H 0.00 0.00 0.00; Ga 1.35 -0.73 0.67; In 0.54 1.44 -1.27; Ga -2.26 0.24 -0.40; O 1.90 1.45 0.38; O 0.17 -1.13 2.16; O 0.90 -0.50 -2.32; O 0.83 -2.41 -0.06; Zn -0.79 0.52 2.40; O -1.48 0.88 -1.95; O -1.98 1.30 1.08; O -2.24 -1.51 0.13; O -0.54 3.16 -0.54; In -1.08 -2.88 1.19; Ga 0.69 -2.63 -1.89; O 3.21 -0.81 0.73", "H's_wavenumbers_cm⁻¹": [1484, 1169, 809], "formation_energy_eV": {"r²SCAN": 3.01, "HSE06": 3.05, "DD-PBE0": 3.52, "HISS": 3.71, "HSE06, relaxed": 3.08}, "of_which_the_images'_correction_in_r²SCAN_eV": 0.09, "formation_energy_at_the_chosen_site,_before_it_settles_eV": {"r²SCAN": 3.44, "HSE06": 3.52, "DD-PBE0": 3.99, "HISS": 4.18, "HSE06, relaxed": 3.54}, "to_add_for_a_free_energy_eV": {"for its O, against 0.2 bar of O₂": {"100 °C": -0.38}, "for its H, against 0.05 bar of H₂": {"100 °C": 0.33}, "note": "Those two gases can't be in equilibrium together. In H₂, water sets a far lower potential for O, which wasn't calculated."}}, {"charge": "0", "starting_structures": "8, of which 6 gave electrons to the conduction band", "hydrogen_is": "H on metal", "hydrogen": [{"nearest_O_Å": 2.484, "its_metals": "Ga at 1.84 Å (4 O), In at 2.03 Å (4 O)", "Bader_charge_e": -0.43}], "trapped_electrons": {"of_the_highest_filled_level": "Ga with 3 O has 21% (and gains 0.42 e), In with 4 O has 11% (and gains 0.35 e)", "closest_of_those_metals": "Ga–In at 2.90 Å, against 3.28 in the perfect film"}, "from_the_chosen_site_Å": 0.71, "film's_change": {"furthest_move": "Ga by 0.29 Å", "bonds_made": "1 Ga–O"}, "trapped_electrons'_Kohn–Sham_level_eV": {"r²SCAN": -0.56, "HSE06": -1.17, "DD-PBE0": -2.1, "HISS": -1.81, "HSE06, relaxed": -1.09}, "formation_energy_eV": {"r²SCAN": 4.62, "HSE06": 4.57, "DD-PBE0": 4.64, "HISS": 5.01, "HSE06, relaxed": 4.56}}, {"charge": "−1", "starting_structures": "78, of which 37 gave electrons to the conduction band, 6 trapped their charge elsewhere in the film and 5 went to another place or bonding", "hydrogen_is": "H on metal", "hydrogen": [{"nearest_O_Å": 2.481, "its_metals": "Ga at 1.71 Å (4 O), In at 2.01 Å (5 O)", "Bader_charge_e": -0.5}], "trapped_electrons": {"of_the_highest_filled_level": "Ga with 3 O has 14% (and gains 0.54 e), In with 4 O has 14% (and gains 0.62 e)", "closest_of_those_metals": "Ga–In at 2.67 Å, against 3.28 in the perfect film"}, "from_the_chosen_site_Å": 1.27, "film's_change": {"furthest_move": "O by 0.43 Å", "bonds_made": "1 Ga–O"}, "atoms_within_3.5_Å_xyz": "H 0.00 0.00 0.00; Ga -0.51 1.41 0.82; In 1.60 -0.78 0.95; O 0.92 1.02 2.06; O -0.64 2.28 -0.84; In -1.83 -0.45 -1.84; O 0.84 -2.55 -0.05; Ga -1.02 -2.51 -0.35; O -1.89 0.35 1.96; O 2.77 0.85 0.03; O 0.36 -1.63 2.57; Zn -0.33 0.06 3.37", "H's_wavenumbers_cm⁻¹": [1397, 1096, 660], "trapped_electrons'_Kohn–Sham_level_eV": {"r²SCAN": -0.89, "HSE06": -1.6, "DD-PBE0": -2.53, "HISS": -2.25, "HSE06, relaxed": -1.6}, "formation_energy_eV": {"r²SCAN": 4.16, "HSE06": 3.8, "DD-PBE0": 3.43, "HISS": 3.86, "HSE06, relaxed": 3.77}, "of_which_the_images'_correction_in_r²SCAN_eV": 0.1, "to_add_for_a_free_energy_eV": {"for its O, against 0.2 bar of O₂": {"100 °C": -0.38}, "for its H, against 0.05 bar of H₂": {"100 °C": 0.31}, "note": "Those two gases can't be in equilibrium together. In H₂, water sets a far lower potential for O, which wasn't calculated."}}], "level_(+1/−1)_from_the_conduction_edge_eV": {"r²SCAN": 0.58, "HSE06": 0.38, "DD-PBE0": -0.04, "HISS": 0.08, "HSE06, relaxed": 0.34}, "stable_charge_at_the_conduction_edge,_before_any_hop": {"r²SCAN": "+1", "HSE06": "+1", "DD-PBE0": "−1", "HISS": "+1", "HSE06, relaxed": "+1"}, "those_methods_agree_on_it": false, "notes": ["At charge +1, it settled outside the places or the bonding that were searched, and the values are for where it went.", "At charge 0, in r²SCAN, the highest filled level lies over the conduction edge or within 0.6 eV of it, so in a larger cell the band may take its electrons."], "note_on_the_runs": "A run of rough relaxations has up to four, with the time of all and the steps of the longest.", "run_times": ["rough r²SCAN relaxations of a search, in our DFT code, 42 runs (174 atoms): 66 to 3,332 s each on 4 vCPUs (AMD EPYC, Intel Xeon).", "relaxations with a learned potential, and not DFT, 2 runs (174 atoms): 6 to 8 s each on one shared H100.", "r²SCAN relaxation and single point, in our DFT code, 5 runs (174 atoms): 164 to 643 s each on 8 vCPUs (AMD EPYC, Intel Xeon).", "single points in HSE06, DD-PBE0, HISS, with the search for lower states, in our DFT code, 5 runs (174 atoms): 43 to 182 s each on one H100.", "HSE06 relaxation and single point, in our DFT code, 5 runs (174 atoms): 25 to 70 s each on one H100.", "r²SCAN force constants by finite differences, in our DFT code, 3 runs (174 atoms): 525 to 631 s each on 8 vCPUs (Intel Xeon).", "the molecule O₂ in each method, in our DFT code (2 atoms): 42 s on one H200.", "the molecule H₂ in each method, in our DFT code (2 atoms): 59 s on one H200.", "single points in r²SCAN, HSE06, DD-PBE0, HISS, with the search for lower states, in our DFT code (174 atoms): 141 s on one H100.", "single points in HSE06, with the search for lower states, in our DFT code (174 atoms): 43 s on one H100."]}